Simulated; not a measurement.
{"formula": "Y2TiMnSi2", "space_group": "P-4m2", "property": "a calculation that gave no result", "of": {"calculation": "small strains"}, "method": {"name": "small strains, for the crystal as relaxed in r²SCAN", "program": "The DFT code for the ground state"}, "notes": ["The remaining notes are on the crystal's structure and ground state.", "r²SCAN can give a metal moments that are too large, or that the real one lacks, and can choose the wrong order."], "structure": {"cell": {"a": 4.023, "c": 7.402}, "sites": [["Y", "2g", 0, 0.5, 0.344], ["Ti", "1a", 0, 0, 0], ["Mn", "1b", 0.5, 0.5, 0], ["Si", "2g", 0, 0.5, 0.7709]], "relaxed_in": "r²SCAN", "starting_structure": "a calculated one from the Open Quantum Materials Database"}, "ground_state": {"method": "r²SCAN", "program": "dft", "energy_above_hull_meV_per_atom": 0, "magnetic_order": "ferrimagnetic"}, "notes_on_the_results": {"notes": ["A strained cell's electrons did not reach self-consistency."]}, "run_times": {"this_calculation": ["r²SCAN relaxation in a fixed cell for the elastic constants, with its SCF unconverged, 4 runs (6 atoms, 2,601 k-points, spin-polarised): 13 to 17 min each on 16 vCPUs, summing to 61 min."]}}